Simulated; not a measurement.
{"title": "Selective deposition: binding and first reactions of SiH₄ [silane] on Si₀.₅Ge₀.₅(100)-(2×1), with one H on each dimer atom", "notation": "A star marks what is bound to the surface.", "series": [{"series": "Selective deposition: SiH₄ [silane] on each surface", "what_changes": "the surface"}, {"series": "Selective deposition: each precursor on Si₀.₅Ge₀.₅(100)-(2×1), with one H on each dimer atom", "what_changes": "the precursor"}], "method": {"slab": "The slab was cut from the bulk crystal, with 7 atomic layers and an H-capped back. The lowest 2 layers and their H are held. For this record DFT relaxed all but the 32 held atoms of the slab's 80 (Ge₂₈Si₂₈H₂₄), in a periodic cell of 11.07 by 11.07 Å at 90° (1.22 nm²) that is 27.5 Å high.", "dft": "Plane-wave PAW DFT, with a cutoff of 510 eV (around which the plane waves fade out), a 2×2 mesh of k-points shifted from Γ by 0.5 and 0.5 of a step, Gaussian smearing of 0.01 eV and a dipole correction. Each gas is one molecule in a box, at the same cutoff. Structures were converged on r²SCAN+rVV10's own forces, to 0.03 eV/Å unless a doubt says otherwise, by our optimiser, in which a learned potential only chooses the next point. Each energy is then a single point with a search for lower electronic states, magnetic ones included. The values in HSE06-D3(BJ), optB88-vdW, rev-vdW-DF2 and ωB97M-V are such single points on r²SCAN+rVV10's structures, and not those methods' own minima or saddles. ωB97M-V was run only where r²SCAN+rVV10 gives the slab a gap of over 1.2 eV in all the states concerned.", "search_for_poses": "Poses of the whole molecule were proposed by the learned potential PET-MAD-S 1.6.0 and another learned potential, from 208 starts and by brief heating. DFT relaxed 6 of the lowest. The bound state is the lowest that stayed whole, of those and of the reactions' own starts, and a lower one may exist.", "search_for_reactions": "The sorts of reaction were chosen by rule, from the molecule's groups and the face's sites. Each was searched with the potential PET-MAD (PET-MAD-S 1.6, learned from r²SCAN without spin), with D3(BJ) added, from many docked starts at a few sites of each kind and from the lowest poses, by climbing from half-made bonds and by driving them. A second search with a learned potential proposed further paths. DFT followed the likeliest paths of the likeliest sorts, going by their tops and by how firmly their products are held. A product is its own path's, and a lower one may lie at another site. A saddle has a negative curvature in DFT, and was followed down on both sides. No barrier was searched for between the gas, the bound state and a path's own start. A lower path, or another reaction altogether, may exist.", "warnings": "The optimiser's points go through the program's interface for dynamics, which can warn of a trajectory's energy whenever the search jumps to an unrelated structure. A real change of electronic state at a given structure shows against its single point, and is then listed as a doubt.", "states": "All of these are r²SCAN+rVV10's, unless a key names another method. An atom's number is its place in the cell, and a bonded neighbour is any atom within about 1.3 times the sum of the covalent radii, which at a saddle can be a mere contact. Energies count from the surface before the step, with any arriving gas far away. An imaginary wavenumber is from DFT's curvature along a direction that the optimiser's model gave, so its size is a lower limit. Bader's charges are left out where their basins were doubtful, and on a slab with covalent bonds between like atoms, where their signs can mislead. Löwdin's are on another scale, and are too positive by the electrons that their orbitals miss, as their mean shows. A slab's gap and edges are those of the whole thin slab at its k-points, surface states and underside included, so they aren't the material's own. Those points omit Γ, so they can overstate even the slab's gap, and serve only to compare states. Where a molecule has no bound empty level, its LUMO is a state of its box. The dipole is the whole cell's, and is positive where its positive end is on top. Lists of vibrations hold the other atoms still, and so can give a smaller imaginary one. Positions are those of the molecule and the atoms that hold it, with the vacuum along +z."}, "known_errors": ["This method's transition states missed our check against measurements: r²SCAN+rVV10 put 18 of 19, mostly of small molecules on silicon and metals, lower against the gas than experiments do, and was off by 0.38 eV on average (76% of their mean size, or 3.7 decades in a rate at 250 °C), and rev-vdW-DF2 by 0.30 eV (59%). A second check judged r²SCAN+rVV10's mean errors by pass marks that we fixed beforehand. Its measurements are mostly of small molecules, and its desorptions mostly of weakly bound ones, near 200 K. The 55 free-energy barriers to desorption from metals were 22% off, mostly too high, which passes, but is no better than guessing one value for all (rev-vdW-DF2 was 30% off, mostly too low, and misses). Without Au and Ag r²SCAN+rVV10's error is 32%, which would miss. The 31 on bare oxides and graphite were 18% off, which passes (rev-vdW-DF2 was 29% off, and misses). The 20 prefactors of desorption were 1.5 decades off, mostly too high, which only just passes, but is no better than guessing one value for all. The 16 free-energy barriers to a first reaction on metals were 26% off, mostly too low, which misses (rev-vdW-DF2 was 26% off, mostly too low, and misses). The 14 free-energy barriers to a layer's decomposition on metals were 51% off, mostly too high, which misses, and is no better than guessing one value for all (rev-vdW-DF2 was 50% off, and misses). The worst was four times too high, in a perfect layer that left its fragments no free site, and 3 more layers gave no value. The 10 chances that a precursor reacts at a collision were 4.2 decades off, too high in 8, which misses, and is no better than guessing one value for all (rev-vdW-DF2 was 4.0 decades off, too high in 8, and misses). About half of those references are our estimates from the dose that saturates a face, whereas the calculation is for its best site. The 12 chances that H₂ or CH₄ reacts at a collision with a metal were 1.6 decades off, too high in 12, which passes (rev-vdW-DF2 was 1.0 decades off, too high in 10, and passes). The 43 full layers' densities were 27% off, which misses. On metals the outcome was right for 42 of 43 molecules that react on heating, and 18 of 27 that leave whole, which misses. Another 5 of its slowest cases hadn't ended. No rate was checked for a precursor of Mo, Ru or Hf, on a native oxide, or for any precursor on a layer.", "In r²SCAN+rVV10, 39 bound states moved by 0.02 eV on average (1% of the binding), and by 0.2 eV at most. The tops of 34 fastest reactions moved by 0.11 eV (11% of the barrier): four were lower by 0.1 to 0.5 eV, and three were higher, the worst by 0.8 and 1.2 eV. Once a slower reaction's top fell by 0.5 eV, which made it the fastest. Both searches share their potentials and their rules for sites, so they can miss the same path.", "Outside the rates, energies are electronic ones, extrapolated to no smearing, with no zero-point, thermal or entropy terms and no spin–orbit coupling. They hold for this slab and coverage, and the slab's size wasn't varied for this case.", "The face is one ideal slab, without steps, defects or impurities other than any that its description names, and it carries one such molecule in each cell.", "These are calculated steps on ideal slabs, and no forecast of whether or where a film grows, even where the methods agree. A rule that we built on such steps called 22 of 50 published cases of selective deposition rightly (44%), where always saying “no selectivity” gets 25.", "Our H-terminated SiGe(100) is taken to keep all its H, but a dimer's loss of H₂ costs only 1.7 eV on average in r²SCAN+rVV10. So a hot face has some bare dimers, whose reactions are left out, and can outweigh those that are given."], "doubts": ["The alloy is one random arrangement, with each layer half Ge and every dimer Si–Ge, whereas Ge gathers at a real face."], "binding": {"value": {"quantity": "adsorption energy, which is negative where it binds. With its sign turned it's the barrier to desorption, if none lies in the way of adsorption", "eV": {"r²SCAN+rVV10": -0.2, "HSE06-D3(BJ)": -0.31, "optB88-vdW": -0.27, "rev-vdW-DF2": -0.2, "ωB97M-V": -0.28}, "agreement": "The slab's 5 methods with dispersion agree on the sign, and span 0.11 eV, or 55% of r²SCAN+rVV10's value."}, "relaxed_poses_above_the_lowest_in_r²SCAN+rVV10_eV": "0.00, 0.00, 0.00, 0.00, 0.00, 0.01. These are the relaxations' own energies, before any search for a lower magnetic state.", "held_by": "no bond or hydrogen bond, going by distances", "shortest_distances_Å": {"its Si to the face's H": 3.02}, "states": {"the surface alone": {"bonded_neighbours_Å": {"H77": "Si53 1.49", "H80": "Ge56 1.54"}, "loewdin_charges_e": {"H77": -0.05, "H80": -0.01, "mean of all atoms": 0.03}, "gap_eV": {"r²SCAN+rVV10": 1.68, "HSE06-D3(BJ)": 2.07}, "band_edges_from_the_vacuum_eV": {"r²SCAN+rVV10": {"highest_filled": -5.06, "lowest_empty": -3.38}, "HSE06-D3(BJ)": {"highest_filled": -5.27, "lowest_empty": -3.2}}, "dipole_e_Å": 0.01}, "the free molecule": {"bonded_neighbours_Å": {"Si81": "H82 1.48, H84 1.48, H83 1.48, H85 1.48"}, "loewdin_charges_e": {"Si81": 0.56, "mean of all atoms": 0.05}, "homo_lumo_gap_eV": {"r²SCAN+rVV10": 8.81, "HSE06-D3(BJ)": 9.02}}, "the bound molecule": {"bonded_neighbours_Å": {"H77": "Si53 1.49", "H80": "Ge56 1.54", "Si81": "H82 1.48, H83 1.48, H84 1.48, H85 1.48"}, "loewdin_charges_e": {"H77": -0.06, "H80": -0.03, "Si81": 0.53, "mean of all atoms": 0.03}, "gap_eV": {"r²SCAN+rVV10": 1.67, "HSE06-D3(BJ)": 2.07}, "dipole_e_Å": 0.02}}, "vibrations": {"method": "r²SCAN+rVV10, harmonic, with imaginary wavenumbers written as negative", "moving_atoms": "H4Si", "zero_point_energy_less_the_reactants_eV": 0.03, "wavenumbers_per_cm": [2238, 2234, 2228, 2213, 970, 964, 901, 895, 893, 202, 159, 153, 54, 41, 39]}, "positions_Å": "Si53 -0.56 6.06 15.13; Ge56 3.27 2.17 15.14; H77 -0.24 5.67 16.53; H80 2.85 2.49 16.58; Si81 2.44 5.21 17.86; H82 1.40 4.18 18.12; H83 3.72 4.77 18.45; H84 2.02 6.50 18.45; H85 2.61 5.38 16.39"}, "reactions": [{"sort": "exchange of its H with the face's Ge–H", "equation": "Ge–H* + SiH₄ → Ge–SiH₃* + H₂", "reacting_bonds": {"where_the_path's_search_began": "at a GeH bonded to two Ge and one Si, with that group's own hydrogen", "bonds_to_form": ["H76–H83", "Si81–Ge52"], "bonds_to_break": ["Ge52–H76", "Si81–H83"]}, "outcome": "One saddle was found on the path.", "values": [{"quantity": "barrier, from the bound molecule to the highest saddle", "eV": {"r²SCAN+rVV10": 2.04, "HSE06-D3(BJ)": 2.01, "optB88-vdW": 1.84, "rev-vdW-DF2": 1.79, "ωB97M-V": 2.35}, "agreement": "The slab's 5 methods with dispersion span 0.56 eV, or 27% of r²SCAN+rVV10's value."}, {"quantity": "energy of the highest saddle, from the reactants apart", "eV": {"r²SCAN+rVV10": 1.84, "HSE06-D3(BJ)": 1.7, "optB88-vdW": 1.57, "rev-vdW-DF2": 1.59, "ωB97M-V": 2.07}, "agreement": "The slab's 5 methods with dispersion agree on the sign, and span 0.50 eV, or 27% of r²SCAN+rVV10's value."}, {"quantity": "reaction energy with all the products on the surface, from the reactants apart", "eV": {"r²SCAN+rVV10": -0.31, "HSE06-D3(BJ)": -0.43, "optB88-vdW": -0.41, "rev-vdW-DF2": -0.36, "ωB97M-V": -0.28}, "agreement": "The slab's 5 methods with dispersion agree on the sign, and span 0.15 eV, or 48% of r²SCAN+rVV10's value."}, {"quantity": "reaction energy with the by-product in the gas, from the reactants apart", "eV": {"r²SCAN+rVV10": -0.29, "HSE06-D3(BJ)": -0.39, "optB88-vdW": -0.36, "rev-vdW-DF2": -0.33, "ωB97M-V": -0.23}, "agreement": "The slab's 5 methods with dispersion agree on the sign, and span 0.16 eV, or 55% of r²SCAN+rVV10's value."}, {"quantity": "desorption energy of the by-product, which includes the surface's relaxation afterwards, with no barrier searched for", "eV": {"r²SCAN+rVV10": 0.02, "HSE06-D3(BJ)": 0.05, "optB88-vdW": 0.05, "rev-vdW-DF2": 0.03, "ωB97M-V": 0.05}, "agreement": "The slab's 5 methods with dispersion agree on the sign, and span 0.03 eV."}], "states": [{"state": "the path's start", "is": "a minimum", "energy_eV": -0.19, "lengths_Å": {"H76–H83": 2.93, "Si81–Ge52": 4.12, "Ge52–H76": 1.54, "Si81–H83": 1.48}, "bonded_neighbours_Å": {"Ge52": "H76 1.54, Ge44 2.44, Ge45 2.45, Si49 2.45", "H76": "Ge52 1.54", "Si81": "H82 1.48, H83 1.48, H85 1.48, H84 1.48", "H83": "Si81 1.48"}, "loewdin_charges_e": {"Ge52": 0.08, "H76": -0.03, "Si81": 0.53, "H83": -0.07, "mean of all atoms": 0.03}, "gap_eV": {"r²SCAN+rVV10": 1.68, "HSE06-D3(BJ)": 2.07}, "dipole_e_Å": 0.01}, {"state": "the saddle", "is": "a saddle", "energy_eV": 1.84, "lengths_Å": {"H76–H83": 0.8, "Si81–Ge52": 3.75, "Ge52–H76": 2.36, "Si81–H83": 2.02}, "angles_deg": {"Ge52–H76–H83": 171, "Si81–H83–H76": 97, "H76–Ge52–Si81": 35, "H83–Si81–Ge52": 57}, "imaginary_wavenumber_per_cm": 330, "bonded_neighbours_Å": {"Ge52": "Ge44 2.50, Ge45 2.51, Si49 2.50", "H76": "H83 0.80", "Si81": "H84 1.47, H82 1.47, H85 1.48, H79 1.65", "H83": "H76 0.80"}, "loewdin_charges_e": {"Ge52": -0.24, "H76": 0.09, "Si81": 0.68, "H83": 0.0, "mean of all atoms": 0.03}, "gap_eV": {"r²SCAN+rVV10": 1.33, "HSE06-D3(BJ)": 1.69}, "dipole_e_Å": 0.34, "other_bonds_since_the_reactants": "H79–Si81 formed"}, {"state": "the path's end", "is": "a minimum", "energy_eV": -0.31, "lengths_Å": {"H76–H83": 0.74, "Si81–Ge52": 2.38, "Ge52–H76": 3.91, "Si81–H83": 3.4}, "bonded_neighbours_Å": {"Ge52": "Si81 2.38, Si49 2.45, Ge44 2.45, Ge45 2.45", "H76": "H83 0.74", "Si81": "H84 1.48, H85 1.49, H82 1.49, Ge52 2.38", "H83": "H76 0.74"}, "loewdin_charges_e": {"Ge52": -0.06, "H76": 0.02, "Si81": 0.43, "H83": 0.04, "mean of all atoms": 0.03}, "gap_eV": {"r²SCAN+rVV10": 1.68, "HSE06-D3(BJ)": 2.07}, "dipole_e_Å": 0.03}, {"state": "the surface after the step", "is": "a minimum", "lengths_Å": {"Si81–Ge52": 2.37}, "bonded_neighbours_Å": {"Ge52": "Si81 2.37, Si49 2.45, Ge44 2.45, Ge45 2.45", "Si81": "H84 1.48, H85 1.48, H82 1.49, Ge52 2.37"}, "loewdin_charges_e": {"Ge52": -0.05, "Si81": 0.44, "mean of all atoms": 0.03}, "gap_eV": {"r²SCAN+rVV10": 1.68, "HSE06-D3(BJ)": 2.08}, "band_edges_from_the_vacuum_eV": {"r²SCAN+rVV10": {"highest_filled": -5.06, "lowest_empty": -3.37}, "HSE06-D3(BJ)": {"highest_filled": -5.27, "lowest_empty": -3.19}}, "dipole_e_Å": 0.02}, {"state": "the leaving gas", "is": "a molecule of H₂", "lengths_Å": {"H76–H83": 0.74}, "bonded_neighbours_Å": {"H76": "H83 0.74", "H83": "H76 0.74"}, "loewdin_charges_e": {"H76": 0.04, "H83": 0.04, "mean of all atoms": 0.04}, "homo_lumo_gap_eV": {"r²SCAN+rVV10": 10.91, "HSE06-D3(BJ)": 11.49}}], "vibrations_at_its_top": {"method": "r²SCAN+rVV10, harmonic, with imaginary wavenumbers written as negative", "moving_atoms": "H6Si", "zero_point_energy_less_the_reactants_eV": 0.02, "wavenumbers_per_cm": [3335, 2308, 2283, 2226, 1694, 1080, 960, 891, 868, 860, 826, 747, 600, 590, 488, 263, 146, 131, 119, 48, -328]}, "positions_Å": {"the saddle": "Ge44 6.88 1.53 14.00; Ge45 9.54 4.18 13.91; Si49 6.12 5.02 15.15; Ge52 7.85 3.26 15.52; H76 8.76 2.52 17.56; H79 11.35 -0.16 16.41; Si81 10.32 0.93 17.11; H82 9.06 0.35 16.65; H83 9.15 2.19 18.18; H84 10.84 2.15 16.48; H85 10.79 0.59 18.47", "the surface after the step": "Ge44 6.83 1.45 13.92; Ge45 9.63 4.24 13.85; Si49 6.07 5.07 15.11; Ge52 7.78 3.32 15.18; Si81 8.33 2.74 17.41; H82 9.22 1.54 17.42; H84 9.02 3.86 18.09; H85 7.09 2.42 18.15"}}, {"sort": "scission of its Si–H bond", "equation": "SiH₄ → SiH₃* + H*, opening one of the face's Si–Ge bonds", "reacting_bonds": {"where_the_path's_search_began": "with the molecule's Si brought to a GeH bonded to three Si, and its H to a SiH bonded to three Ge, across the bond between those", "bonds_to_form": ["Si81–Ge50", "H82–Si53"], "bonds_to_break": ["Si81–H82", "Ge50–Si53"]}, "outcome": "One saddle was found on the path.", "values": [{"quantity": "barrier, from the bound molecule to the highest saddle", "eV": {"r²SCAN+rVV10": 2.1, "HSE06-D3(BJ)": 2.12, "optB88-vdW": 1.93, "rev-vdW-DF2": 1.93, "ωB97M-V": 2.22}, "agreement": "The slab's 5 methods with dispersion span 0.29 eV, or 14% of r²SCAN+rVV10's value."}, {"quantity": "energy of the highest saddle, from the reactants apart", "eV": {"r²SCAN+rVV10": 1.9, "HSE06-D3(BJ)": 1.8, "optB88-vdW": 1.66, "rev-vdW-DF2": 1.73, "ωB97M-V": 1.94}, "agreement": "The slab's 5 methods with dispersion agree on the sign, and span 0.28 eV, or 15% of r²SCAN+rVV10's value."}, {"quantity": "reaction energy with all the products on the surface, from the reactants apart", "eV": {"r²SCAN+rVV10": -0.24, "HSE06-D3(BJ)": -0.36, "optB88-vdW": -0.3, "rev-vdW-DF2": -0.21, "ωB97M-V": -0.31}, "agreement": "The slab's 5 methods with dispersion agree on the sign, and span 0.15 eV, or 62% of r²SCAN+rVV10's value."}], "states": [{"state": "the saddle", "is": "a saddle", "energy_eV": 1.9, "lengths_Å": {"Si81–Ge50": 3.33, "H82–Si53": 1.72, "Si81–H82": 1.55, "Ge50–Si53": 3.48}, "angles_deg": {"H82–Si81–Ge50": 71, "Si53–Ge50–Si81": 52, "Si81–H82–Si53": 130, "Ge50–Si53–H82": 66}, "imaginary_wavenumber_per_cm": 155, "bonded_neighbours_Å": {"Ge50": "H74 1.57, Si47 2.40, Si42 2.42", "Si53": "H77 1.50, H82 1.72, Ge46 2.36, Ge45 2.37", "Si81": "H83 1.47, H85 1.47, H84 1.49, H82 1.55", "H82": "Si81 1.55, Si53 1.72"}, "loewdin_charges_e": {"Ge50": -0.3, "Si53": 0.41, "Si81": 0.69, "H82": -0.08, "mean of all atoms": 0.03}, "gap_eV": {"r²SCAN+rVV10": 1.3, "HSE06-D3(BJ)": 1.72}, "dipole_e_Å": 0.31}, {"state": "the path's end", "is": "a minimum", "energy_eV": -0.24, "lengths_Å": {"Si81–Ge50": 2.38, "H82–Si53": 1.49, "Si81–H82": 2.66, "Ge50–Si53": 4.19}, "bonded_neighbours_Å": {"Ge50": "H74 1.55, Si81 2.38, Si47 2.40, Si42 2.40", "Si53": "H82 1.49, H77 1.49, Ge46 2.37, Ge45 2.38", "Si81": "H84 1.48, H83 1.48, H85 1.49, Ge50 2.38", "H82": "Si53 1.49"}, "loewdin_charges_e": {"Ge50": -0.02, "Si53": 0.33, "Si81": 0.43, "H82": -0.09, "mean of all atoms": 0.03}, "gap_eV": {"r²SCAN+rVV10": 1.72, "HSE06-D3(BJ)": 2.12}, "dipole_e_Å": 0.02}]}, {"sort": "exchange of its H with the face's Si–H", "equation": "Si–H* + SiH₄ → Si–SiH₃* + H₂", "reacting_bonds": {"where_the_path's_search_began": "at a SiH bonded to one Ge and two Si, with that group's own hydrogen", "bonds_to_form": ["H79–H82", "Si81–Si55"], "bonds_to_break": ["Si55–H79", "Si81–H82"]}, "outcome": "One saddle was found on the path.", "doubts": ["Some of these results are doubtful; see the notes after them."], "values": [{"quantity": "barrier, from the bound molecule to the highest saddle", "eV": {"r²SCAN+rVV10": 2.3, "HSE06-D3(BJ)": 2.25, "optB88-vdW": 2.12, "rev-vdW-DF2": 2.07}, "agreement": "The slab's 4 methods with dispersion span 0.23 eV, or 10% of r²SCAN+rVV10's value."}, {"quantity": "energy of the highest saddle, from the reactants apart", "eV": {"r²SCAN+rVV10": 2.1, "HSE06-D3(BJ)": 1.94, "optB88-vdW": 1.85, "rev-vdW-DF2": 1.86}, "agreement": "The slab's 4 methods with dispersion agree on the sign, and span 0.25 eV, or 12% of r²SCAN+rVV10's value."}, {"quantity": "reaction energy with all the products on the surface, from the reactants apart", "eV": {"r²SCAN+rVV10": -0.19, "HSE06-D3(BJ)": -0.33, "optB88-vdW": -0.27, "rev-vdW-DF2": -0.24}, "agreement": "The slab's 4 methods with dispersion agree on the sign, and span 0.14 eV, or 74% of r²SCAN+rVV10's value."}, {"quantity": "reaction energy with the by-product in the gas, from the reactants apart", "eV": {"r²SCAN+rVV10": -0.17, "HSE06-D3(BJ)": -0.28, "optB88-vdW": -0.23, "rev-vdW-DF2": -0.21}, "agreement": "The slab's 4 methods with dispersion agree on the sign, and span 0.11 eV, or 65% of r²SCAN+rVV10's value."}, {"quantity": "desorption energy of the by-product, which includes the surface's relaxation afterwards, with no barrier searched for", "eV": {"r²SCAN+rVV10": 0.02, "HSE06-D3(BJ)": 0.05, "optB88-vdW": 0.05, "rev-vdW-DF2": 0.03}, "agreement": "The slab's 4 methods with dispersion agree on the sign, and span 0.03 eV."}], "notes": ["Where two minima follow each other on the path, the saddle between them wasn't located. They can differ in conformation or in bonding."], "states": [{"state": "the saddle", "is": "a saddle", "energy_eV": 2.1, "lengths_Å": {"H79–H82": 0.8, "Si81–Si55": 3.8, "Si55–H79": 2.34, "Si81–H82": 2.06}, "angles_deg": {"Si55–H79–H82": 170, "Si81–H82–H79": 99, "H79–Si55–Si81": 35, "H82–Si81–Si55": 56}, "imaginary_wavenumber_per_cm": 330, "bonded_neighbours_Å": {"Si55": "Si47 2.37, Si48 2.38, Ge54 2.48", "H79": "H82 0.80", "Si81": "H84 1.47, H83 1.47, H85 1.48, H76 1.63", "H82": "H79 0.80"}, "loewdin_charges_e": {"Si55": -0.21, "H79": 0.08, "Si81": 0.66, "H82": -0.01, "mean of all atoms": 0.03}, "gap_eV": {"r²SCAN+rVV10": 1.19, "HSE06-D3(BJ)": 1.57}, "dipole_e_Å": 0.26, "other_bonds_since_the_reactants": "H76–Si81 formed"}, {"state": "the path's end", "is": "a minimum", "energy_eV": -0.19, "lengths_Å": {"H79–H82": 0.74, "Si81–Si55": 2.34, "Si55–H79": 4.61, "Si81–H82": 3.99}, "bonded_neighbours_Å": {"Si55": "Si81 2.34, Si47 2.35, Si48 2.36, Ge54 2.46", "H79": "H82 0.74", "Si81": "H84 1.48, H85 1.49, H83 1.49, Si55 2.34", "H82": "H79 0.74"}, "loewdin_charges_e": {"Si55": 0.02, "H79": 0.03, "Si81": 0.41, "H82": 0.05, "mean of all atoms": 0.03}, "gap_eV": {"r²SCAN+rVV10": 1.69, "HSE06-D3(BJ)": 2.08}, "dipole_e_Å": 0.01}, {"state": "the surface after the step", "is": "a minimum", "lengths_Å": {"Si81–Si55": 2.33}, "bonded_neighbours_Å": {"Si55": "Si81 2.33, Si47 2.35, Si48 2.36, Ge54 2.46", "Si81": "H84 1.49, H85 1.49, H83 1.49, Si55 2.33"}, "loewdin_charges_e": {"Si55": 0.03, "Si81": 0.41, "mean of all atoms": 0.03}, "gap_eV": {"r²SCAN+rVV10": 1.69, "HSE06-D3(BJ)": 2.08}, "band_edges_from_the_vacuum_eV": {"r²SCAN+rVV10": {"highest_filled": -5.08, "lowest_empty": -3.39}, "HSE06-D3(BJ)": {"highest_filled": -5.29, "lowest_empty": -3.21}}, "dipole_e_Å": 0.0}], "notes_on_the_results": {"doubts": ["By intermediate 1, Ge52–H76 parted too. The energies include that."]}}], "rates": {"about": "Rates are by transition-state theory, from each named method's energies on r²SCAN+rVV10's structures, with a value for each temperature. The spread is the range of the methods' logarithms. rev-vdW-DF2 and optB88-vdW are close kin, so their agreement shows little. Gases are ideal, with their translation, rigid rotation, symmetry number and spin. Calculated vibrations are r²SCAN+rVV10's harmonic ones, of the whole molecule and of the surface's light atoms that it engages. A small imaginary one counts as real, and any under 50 cm⁻¹ is raised to that. Estimated vibrations come from a rule of ours, which turns a gas's rigid motions into soft vibrations and is fitted to calculated ones, so their prefactors are only typical ones. On 919 calculated states, most of them outside that fit, it misses the free energy's thermal part by 12% on average (about 13-fold in a rate at 280 °C), and by far more with bulky ligands, so it's shifted to match a like calculated state where there is one. Every site is taken to cover 0.2 nm², to match the calculated one, to ignore its neighbours and to trap each molecule that strikes it while it's empty. Desorption follows from that by detailed balance. “At once” marks a constant over kT/h, about 10¹³ s⁻¹, where this theory fails and no spread is given. A reaction's rate is how fast an unreacted site is converted for good, if that were its only reaction. A product can fall back until its by-product leaves, or until a further step uses it up, which is assumed to take a second. Only the time that a site spends unreacted is counted, so a rate can exceed that step's. The rate includes the wait for a molecule, so it can't exceed the collisions, and methods that all reach that limit may still differ on the barrier. Tunnelling, other conformers and a weakly bound molecule's free gliding are left out, so the spread isn't the whole error. These are single steps on an ideal face, and not rates of growth.", "celsius": [150, 250, 350, 450], "gas_pressure_Pa": 10, "log10_collisions_with_a_site_per_second": [4.7, 4.6, 4.6, 4.5], "the_whole_molecule": {"vibrations": "calculated", "entropy_of_adsorption_J_per_mol_K_at_250_C_and_1_bar": -103, "desorption": {"log10_prefactor_per_second_at_250_C": 13.7, "arrhenius_activation_energy_eV_at_250_C": {"r²SCAN+rVV10": 0.09, "rev-vdW-DF2": 0.09, "optB88-vdW": 0.16, "HSE06-D3(BJ)": 0.2, "ωB97M-V": 0.17}, "log10_rate_constant_per_second": {"r²SCAN+rVV10": [12.6, 12.9, 13.0, 13.0], "rev-vdW-DF2": [12.6, 12.9, 13.0, 13.1], "optB88-vdW": [11.8, 12.2, 12.4, 12.6], "HSE06-D3(BJ)": [11.3, 11.8, 12.1, 12.3], "ωB97M-V": [11.7, 12.1, 12.4, 12.5], "spread": [1.3, 1.1, 0.9, 0.8]}}, "log10_share_of_sites_taken_if_it_did_not_react": {"r²SCAN+rVV10": [-8.0, -8.2, -8.4, -8.5], "rev-vdW-DF2": [-8.0, -8.3, -8.4, -8.5], "optB88-vdW": [-7.2, -7.6, -7.9, -8.0], "HSE06-D3(BJ)": [-6.7, -7.2, -7.5, -7.7], "ωB97M-V": [-7.1, -7.5, -7.8, -8.0], "spread": [1.3, 1.1, 0.9, 0.8]}}, "reactions": [{"equation": "Ge–H* + SiH₄ → Ge–SiH₃* + H₂", "vibrations": "calculated", "over_its_transition_state_from_the_bound_molecule": {"log10_prefactor_per_second_at_250_C": 11.9, "arrhenius_activation_energy_eV_at_250_C": {"r²SCAN+rVV10": 2.03, "rev-vdW-DF2": 1.79, "optB88-vdW": 1.84, "HSE06-D3(BJ)": 2.0, "ωB97M-V": 2.34}, "log10_rate_constant_per_second": {"r²SCAN+rVV10": [-12.3, -7.6, -4.5, -2.2], "rev-vdW-DF2": [-9.3, -5.3, -2.5, -0.5], "optB88-vdW": [-9.9, -5.7, -2.9, -0.8], "HSE06-D3(BJ)": [-11.9, -7.4, -4.3, -2.0], "ωB97M-V": [-16.0, -10.6, -7.0, -4.4], "spread": [6.7, 5.3, 4.5, 3.9]}}, "log10_reverse_rate_constant_per_second": {"r²SCAN+rVV10": [-16.1, -11.2, -7.9, -5.5], "rev-vdW-DF2": [-13.7, -9.3, -6.3, -4.1], "optB88-vdW": [-14.1, -9.6, -6.6, -4.4], "HSE06-D3(BJ)": [-15.9, -11.1, -7.8, -5.4], "ωB97M-V": [-18.5, -13.1, -9.5, -6.9], "spread": [4.8, 3.8, 3.2, 2.8]}, "desorption_of_its_by_product": {"log10_prefactor_per_second_at_250_C": 12.0, "log10_rate_constant_per_second": {"r²SCAN+rVV10": [12.8, 12.7, 12.6, 12.5], "rev-vdW-DF2": [12.8, 12.6, 12.5, 12.4], "optB88-vdW": [12.5, 12.5, 12.4, 12.3], "HSE06-D3(BJ)": [12.5, 12.4, 12.4, 12.3], "ωB97M-V": [12.6, 12.5, 12.4, 12.3], "spread": [0.3, 0.3, 0.2, 0.2]}}, "log10_chance_that_a_colliding_molecule_reacts_before_it_leaves": {"r²SCAN+rVV10": [-24.9, -20.5, -17.5, -15.3], "rev-vdW-DF2": [-22.0, -18.1, -15.5, -13.6], "optB88-vdW": [-21.7, -18.0, -15.3, -13.4], "HSE06-D3(BJ)": [-23.2, -19.2, -16.4, -14.3], "ωB97M-V": [-27.7, -22.7, -19.4, -16.9], "spread": [6.0, 4.7, 4.1, 3.5]}, "log10_rate_per_site_per_second_if_it_were_the_only_reaction": {"r²SCAN+rVV10": [-20.2, -15.9, -12.9, -10.7], "rev-vdW-DF2": [-17.3, -13.5, -10.9, -9.0], "optB88-vdW": [-17.1, -13.3, -10.8, -8.9], "HSE06-D3(BJ)": [-18.6, -14.5, -11.8, -9.8], "ωB97M-V": [-23.0, -18.1, -14.8, -12.4], "spread": [5.9, 4.8, 4.0, 3.5]}}, {"equation": "SiH₄ → SiH₃* + H*, opening one of the face's Si–Ge bonds", "vibrations": "calculated and estimated", "over_its_transition_state_from_the_bound_molecule": {"log10_prefactor_per_second_at_250_C": 12.2, "log10_rate_constant_per_second": {"r²SCAN+rVV10": [-12.4, -7.7, -4.5, -2.2], "rev-vdW-DF2": [-10.4, -6.1, -3.1, -1.0], "optB88-vdW": [-10.4, -6.1, -3.1, -1.0], "HSE06-D3(BJ)": [-12.6, -7.9, -4.6, -2.3], "ωB97M-V": [-13.8, -8.8, -5.5, -3.0], "spread": [3.4, 2.7, 2.4, 2.0]}}, "log10_rate_per_site_per_second_if_it_were_the_only_reaction": {"r²SCAN+rVV10": [-20.4, -16.0, -12.9, -10.7], "rev-vdW-DF2": [-18.4, -14.3, -11.6, -10.0], "optB88-vdW": [-17.6, -13.7, -11.0, -9.4], "HSE06-D3(BJ)": [-19.3, -15.0, -12.2, -10.1], "ωB97M-V": [-20.9, -16.4, -13.3, -11.0], "spread": [3.3, 2.7, 2.3, 1.6]}}, {"equation": "Si–H* + SiH₄ → Si–SiH₃* + H₂", "vibrations": "calculated and estimated", "over_its_transition_state_from_the_bound_molecule": {"log10_prefactor_per_second_at_250_C": 12.1, "log10_rate_constant_per_second": {"r²SCAN+rVV10": [-15.0, -9.9, -6.3, -3.8], "rev-vdW-DF2": [-12.3, -7.6, -4.4, -2.1], "optB88-vdW": [-13.0, -8.2, -4.9, -2.6], "HSE06-D3(BJ)": [-14.4, -9.4, -5.9, -3.4], "spread": [2.7, 2.3, 1.9, 1.7]}}, "log10_rate_per_site_per_second_if_it_were_the_only_reaction": {"r²SCAN+rVV10": [-23.0, -18.1, -14.7, -12.3], "rev-vdW-DF2": [-20.2, -15.9, -12.9, -10.7], "optB88-vdW": [-20.1, -15.8, -12.8, -10.6], "HSE06-D3(BJ)": [-21.1, -16.6, -13.5, -11.2], "spread": [2.9, 2.3, 1.9, 1.7]}}]}, "run_times": ["placing of the adsorbate's starts, by geometry alone: 2 s on 4 vCPUs (Intel Xeon).", "relaxations with a learned potential, and not DFT, 2 runs (85 atoms): 1 to 12 s each on one shared H100.", "anneals by molecular dynamics, and relaxations with a learned potential, and not DFT, 4 runs (83 to 85 atoms): 22 to 76 s each on one shared H100.", "search for poses with the learned potential PET-MAD-S 1.6.0 and D3 (85 atoms): 458 s on 16 vCPUs (Intel Xeon).", "r²SCAN+rVV10 relaxation, with the learned potential PET-MAD choosing the steps, 15 runs (80 to 85 atoms): 37 to 194 s each on 16 vCPUs (AMD EPYC, Intel Xeon).", "r²SCAN+rVV10 single point, with a search for lower electronic states, 20 runs (80 to 85 atoms): 66 to 381 s each on 16 vCPUs (AMD EPYC, Intel Xeon).", "r²SCAN+rVV10 relaxation of a molecule in the DFT code, with the learned potential PET-MAD choosing the steps, 3 runs (2 to 5 atoms): 15 to 26 s each on 8 vCPUs (AMD EPYC, Intel Xeon).", "r²SCAN+rVV10 single point of a molecule in the DFT code, with a search for lower electronic states, 3 runs (2 to 5 atoms): 22 to 39 s each on 8 vCPUs (AMD EPYC, Intel Xeon).", "search for the step's paths with the learned potential PET-MAD and D3(BJ), 3 runs (85 atoms): 2,656 to 5,791 s each on 16 vCPUs (AMD EPYC).", "first guesses at the step's saddles with the learned potential PET-MAD and D3(BJ), 3 runs (85 atoms): 213 to 287 s each on 16 vCPUs (AMD EPYC, Intel Xeon).", "searches for saddles and their ends with a learned potential, and not DFT, 9 runs (85 atoms): 17 to 257 s each on one shared H100.", "turning groups about their bonds, with no energies, 3 runs: 2 to 3 s each on 4 vCPUs (AMD EPYC).", "checks of the proposed structures with the learned potential PET-MAD and D3(BJ), 3 runs (85 atoms): 42 to 55 s each on 8 vCPUs (AMD EPYC, Intel Xeon).", "r²SCAN+rVV10 search for saddles and their ends in the DFT code, with the learned potential PET-MAD choosing the steps, 3 runs (85 atoms): 687 to 1,003 s each on 32 vCPUs (AMD EPYC).", "rev-vdW-DF2 single point of a molecule in the DFT code, with a search for lower electronic states, 3 runs (2 to 5 atoms): 15 to 63 s each on 8 vCPUs (AMD EPYC, Intel Xeon).", "optB88-vdW single point of a molecule in the DFT code, with a search for lower electronic states, 3 runs (2 to 5 atoms): 8 to 18 s each on 8 vCPUs (AMD EPYC).", "HSE06-D3(BJ) single point of a molecule in the DFT code, with a search for lower electronic states, 3 runs (2 to 5 atoms): 13 to 66 s each on 8 vCPUs (AMD EPYC, Intel Xeon).", "ωB97M-V single point of a molecule in the DFT code, with a search for lower electronic states, 2 runs (2 to 5 atoms): 112 to 166 s each on 8 vCPUs (Intel Xeon).", "rev-vdW-DF2 single point, with a search for lower electronic states, 2 runs (80 to 85 atoms): 60 to 109 s each on 16 vCPUs (AMD EPYC, Intel Xeon).", "optB88-vdW single point, with a search for lower electronic states, 2 runs (80 to 85 atoms): 60 to 61 s each on 16 vCPUs (AMD EPYC).", "HSE06-D3(BJ) single point, with a search for lower electronic states, 2 runs (80 to 85 atoms): 324 to 1,310 s each on 16 vCPUs (AMD EPYC, Intel Xeon).", "ωB97M-V single point, with a search for lower electronic states, 2 runs (80 to 85 atoms): 1,348 to 4,577 s each on 16 vCPUs (AMD EPYC, Intel Xeon).", "rev-vdW-DF2 single points on 3 structures in the DFT code, with a search for lower electronic states (85 atoms): 249 s on 16 vCPUs (Intel Xeon).", "optB88-vdW single points on 3 structures in the DFT code, with a search for lower electronic states (85 atoms): 737 s on 16 vCPUs (Intel Xeon).", "HSE06-D3(BJ) single points on 3 structures in the DFT code, with a search for lower electronic states (85 atoms): 4,799 s on 16 vCPUs (Intel Xeon).", "ωB97M-V single points on 3 structures in the DFT code, with a search for lower electronic states (85 atoms): 19,030 s on 16 vCPUs (Intel Xeon).", "rev-vdW-DF2 single points on 4 structures in the DFT code, with a search for lower electronic states, 2 runs (85 atoms): 292 to 384 s each on 16 vCPUs (Intel Xeon).", "optB88-vdW single points on 4 structures in the DFT code, with a search for lower electronic states, 2 runs (85 atoms): 210 to 239 s each on 16 vCPUs (AMD EPYC).", "HSE06-D3(BJ) single points on 4 structures in the DFT code, with a search for lower electronic states, 2 runs (85 atoms): 1,606 to 1,884 s each on 16 vCPUs (AMD EPYC).", "ωB97M-V single points on 4 structures in the DFT code, with a search for lower electronic states (85 atoms): 11,313 s on 16 vCPUs (Intel Xeon).", "r²SCAN+rVV10 force constants by finite differences in the DFT code, 10 runs (80 to 85 atoms): 80 to 4,812 s each on 16 vCPUs (AMD EPYC, Intel Xeon).", "r²SCAN+rVV10 force constants by finite differences in the DFT code, 2 runs (2 to 5 atoms): 28 to 64 s each on 8 vCPUs (AMD EPYC)."]}